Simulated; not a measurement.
{"formula": "La4IrSi3", "space_group": "Pmm2", "property": "magnetic ground state among collinear orders", "method": {"name": "r²SCAN", "program": "dft", "known_error": "On metals with no moment on V to Ni or in an f shell in our tests, it told rightly whether a magnet has a net moment or is an antiferromagnet in 4 of 7, gave moments to 7 of 18 that have no magnetic order, and made weak magnets' moments several times too large. Its competing phases and elements may have used any of our builds. Put on one zero, their energies agreed within 0.13 meV per atom in nine of ten, but about one magnetic run in fifty ended in another state."}, "notes": ["The moments are spins alone, and a site's is that within a sphere whose radius is about 0.4 of its atom's shortest bond.", "A label such as La2 counts that element's sites, in the structure's order.", "The values with spin–orbit coupling rest on a further run, with no atom moved and the spins started along c. All the others leave it out.", "The polarisation is averaged over about 0.1 eV.", "r²SCAN can give a metal moments that are too large, or that the real one lacks, and can choose the wrong order."], "caution": "Some of these results are doubtful; see the notes after them.", "values": {"magnetic_order": "ferromagnetic", "kind_of_order_is_decided_in_this_method": false, "net_moment_μB_per_formula_unit": 1.12, "magnetisation_T": 0.064, "site_moments_μB": {"La2": 0.17, "La3": 0.18}, "spin_polarisation_at_fermi_level_percent": 7, "with_spin_orbit": {"sizes_of_spin_moments_μB": {"La": {"from": 0.01, "to": 0.17}}, "net_spin_moment_μB_per_formula_unit": 1.06}, "without_it_on_the_same_k_points": {"sizes_of_spin_moments_μB": {"La": {"from": 0.01, "to": 0.17}}, "net_spin_moment_μB_per_formula_unit": 1.07}, "list_of_orders": [{"order": "parallel spins", "energy_meV_per_magnetic_atom": 0}, {"order": "spins opposed in none of the La2–La2 pairs at 4.04 Å and all of the La2–La3 pairs at 9.41 Å", "energy_meV_per_magnetic_atom": 0.1}, {"order": "spins opposed in half of the La2–La2 pairs at 4.04 Å and all of the La2–La3 pairs at 9.41 Å (0.2 μB on only half of the La)", "energy_meV_per_magnetic_atom": 15.0}]}, "structure": {"cell": {"a": 4.038, "b": 4.484, "c": 11.328}, "sites": [["La", "1a", 0, 0, 0], ["La", "1b", 0, 0.5, 0.4957], ["La", "1c", 0.5, 0, 0.7085], ["La", "1d", 0.5, 0.5, 0.2198], ["Ir", "1a", 0, 0, 0.2834], ["Si", "1b", 0, 0.5, 0.7886], ["Si", "1c", 0.5, 0, 0.4109], ["Si", "1d", 0.5, 0.5, 0.9172]], "relaxed_in": "r²SCAN", "starting_structure": "a calculated one from the Alexandria database"}, "ground_state": {"method": "r²SCAN", "program": "dft", "energy_above_hull_meV_per_atom": 72}, "notes_on_the_results": {"notes": ["By their coarse meshes of k-points, the list's energies can be several meV off.", "The magnetic order is undecided, since the lowest states are too close to rank with confidence. One of them has opposed spins and no net moment, and the values are for another.", "This is the lowest state found from nine collinear starts. The list's distances and energies, per magnetic atom, are from rougher runs with fewer k-points, on the structure relaxed from parallel spins. With the full k-points, and relaxed only where that promised a gain, the best other state lies within 0.1 meV per magnetic atom of it. The list leaves out the state without moments, which lies at +35. The atoms that count as magnetic here are half of the La."]}}